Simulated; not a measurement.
{"formula": "GdN", "space_group": "Fm-3m", "property": "relaxed structure and ground state", "method": {"name": "B3LYP", "program": "dft", "in_general": "The crystal is relaxed with density functional theory in a plane-wave PAW code, using B3LYP, a hybrid functional that was fitted to molecules, with a fifth of exact exchange, with spin. DFT starts from a learned potential's guess (PET-MAD or PET-OMat) where that lies near the starting structure, and from the starting structure too where the guess goes far. A few collinear magnetic orders are tried wherever a moment survives, and the relaxation keeps the starting symmetry unless such an order lowers it. All this is at 0 K, for perfectly ordered crystals, without zero-point energy, spin–orbit coupling, a Hubbard U or long-range dispersion forces. Here r²SCAN relaxes each crystal first and searches its magnetic orders. B3LYP then relaxes it again on a coarser k-mesh, and its energy is corrected to the usual mesh by the change that r²SCAN shows between the two. In HSE06, where we tested it, that leaves an error of about 2 meV per atom in an insulator, and up to 20 in a metal. Where both functionals give a crystal no moments and a gap of over 0.15 eV, and r²SCAN shows that the coarser mesh displaces its structure, that is corrected in the same way."}, "values": {"volume_Å3_per_atom": 15.85, "density_g_per_cm3": 8.97, "formation_energy_eV_per_atom": -1.672, "band_gap_eV": 0.62, "least_direct_gap_eV": 1.08, "magnetic_order": "ferromagnetic", "net_spin_moment_μB_per_formula_unit": 7.0, "largest_atomic_spin_moment_μB": 6.93}, "structure": {"cell": {"a": 5.024}, "sites": [["Gd", "4a", 0, 0, 0], ["N", "4b", 0.5, 0.5, 0.5]], "relaxed_in": "B3LYP", "starting_structure": "a measured one from the Crystallography Open Database", "before_relaxation": {"space_group": "Fm-3m", "cell": {"a": 4.999}, "sites": [["Gd", "4a", 0, 0, 0], ["N", "4b", 0.5, 0.5, 0.5]]}}, "measured": ["Measured at an unlisted temperature: a = 4.999 Å (Wyckoff, Crystal Structures, volume 1, 1963; COD 9008638). The relaxed volume is 1.5% larger."], "notes_on_the_results": {"notes": ["Relaxed GdN: space group Fm-3m, 2 atoms in the primitive cell, 15.85 Å³ per atom, 8.97 g/cm³", "Neighbours: Gd has 6 N at 2.51 Å and 12 Gd at 3.55 Å [GdN₆ octahedron]. N has 6 Gd at 2.51 Å.", "Formation energy: −1.672 eV per atom, from ferromagnetic hcp Gd (space group P6_3/mmc) and N₂ molecules.", "Magnetism: ferromagnetic, with a net moment of 7.00 μB per formula unit (μ₀M = 2.573 T). The pairs that N bridges at over 140° are Gd–N–Gd at 5.02 Å (180°). The moments within atomic spheres, whose radii are about 0.4 of each atom's shortest bond and so grow with it, are Gd 6.93, N −0.10 μB. r²SCAN searched the magnetic orders from six collinear starts, and its best with opposed spins was then relaxed in B3LYP too. In B3LYP that lies 5.6 meV per Gd above parallel spins. r²SCAN ranked the orders without a gap, which changes the couplings, so an order that wasn't tried in B3LYP may lie lower. In r²SCAN itself, the best order with opposed spins lies 10.4 meV per Gd above parallel spins.", "r²SCAN had relaxed the crystal to 15.38 Å³ per atom.", "Band gap (B3LYP): 0.62 eV, indirect, from Γ to X. Both edges belong to the majority spin. The least direct gap within one spin is 1.08 eV, at X. On this structure r²SCAN has no gap."]}, "run_times": {"this_calculation": ["r²SCAN single point, 10 runs (spin-polarised): from 2 s (2 atoms, 7×7×7 k-mesh) to 19 s (8 atoms, 432 k-points, light settings) on 4 vCPUs (AMD EPYC), summing to 1.7 min.", "r²SCAN single point, 2 runs (spin-polarised): 15 s (4 atoms, 4,000 k-points) and 22 s (8 atoms, 2,048 k-points) on 16 vCPUs (AMD EPYC).", "r²SCAN relaxation, 3 runs (2 atoms, spin-polarised): from 15 s (19×19×19 k-mesh, 2 steps) to 27 s (8,192 k-points, 4 steps) on 4 vCPUs (AMD EPYC), summing to 58 s.", "r²SCAN relaxation, 2 runs (spin-polarised, 5 steps): 44 s (4 atoms, 4,096 k-points) and 1.9 min (8 atoms, 2,048 k-points) on 16 vCPUs (AMD EPYC).", "r²SCAN+U single point, 12 runs (spin-polarised): from 2 s (2 atoms, 7×7×7 k-mesh) to 24 s (8 atoms, 432 k-points, light settings) on 4 vCPUs (AMD EPYC), summing to 1.8 min.", "r²SCAN+U single point, 2 runs (spin-polarised): 20 s (4 atoms, 4,096 k-points) and 22 s (8 atoms, 2,048 k-points) on 16 vCPUs (AMD EPYC).", "r²SCAN+U search for the lowest filling of the orbitals, 2 runs (2 atoms, 4×4×4 k-mesh, spin-polarised, light settings): 1 to 2 s each on 4 vCPUs (AMD EPYC).", "B3LYP single point, 6 runs (spin-polarised): from 6 s (2 atoms, 432 k-points) to 1.7 min (4 atoms, 864 k-points) on 16 vCPUs (AMD EPYC), summing to 5.2 min.", "PBEsol+U single point, 6 runs (spin-polarised): from 1 s (2 atoms, 4×4×4 k-mesh) to 3 s (4 atoms, 32 k-points) on 4 vCPUs (AMD EPYC), summing to 10 s.", "PBEsol+U search for the lowest filling of the orbitals, 3 runs (spin-polarised, light settings): from 1 s (2 atoms, 4×4×4 k-mesh) to 2 s (4 atoms, 32 k-points) on 4 vCPUs (AMD EPYC), summing to 4 s.", "B3LYP relaxation, 2 runs (spin-polarised): 3.4 min (2 atoms, 12×12×12 k-mesh, 5 steps) and 8.6 min (4 atoms, 864 k-points, 6 steps) on 16 vCPUs (AMD EPYC).", "r²SCAN single point with band energies, 4 runs (2 atoms, 19×19×19 k-mesh, spin-polarised): from 9 s (bands at 11 k-points) to 17 s (bands at 692 k-points) on 4 vCPUs (AMD EPYC), summing to 47 s.", "B3LYP single point with band energies, 2 runs (2 atoms, 432 k-points, bands at 1 k-point, spin-polarised): 9 to 37 s each on 16 vCPUs (AMD EPYC).", "Together these used 6.2 vCPU-hours."]}}